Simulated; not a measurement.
{"formula": "C23H14O3", "space_group": "P-1", "property": "orbital make-up of the electronic states", "method": {"name": "r²SCAN+rVV10, with Löwdin's projections of the states", "program": "our DFT code", "known_error": "In our tests on 61 crystals, our DFT code and VASP agreed within 0.05 eV on a centre and 1 point on a share nine times in ten, but another choice of orbitals often changes a share by 10 to 60% of itself, and typically moves a centre by 0.1 eV, or by 0.3 for an early metal's d and 0.7 for a metal's p."}, "notes": ["Our DFT code projects the states on free atoms' orbitals, made orthogonal by Löwdin's method, and our own script averages over energy, so counts and shares are approximate.", "A shell's centre is the mean energy of the middle 80% of its filled states, over all its element's atoms, and its marks are the means around their 10% and 90% points. Its count includes its share of the bonds, so a formally empty shell has one too.", "What a shell has below the lowest energy that is counted, as in the 2s bands of N, O and F, is left out, so its count can be short.", "Energies are from the valence-band top, and states are counted down to −12 eV. A shell may have gaps between its marks, so its centre is a mean and needn't be a level. Weight in a distant band can pull a mark far out, and the centre too.", "The shares of the highest filled and the lowest empty state are means over any states that are degenerate with them. Those within 0.3 eV can differ, since a flatter band nearby can outweigh that state.", "The rest of the states lies in shells that aren't named, such as most elements' outer s, or in no orbital, as between the atoms.", "The remaining notes are on the crystal's structure and ground state.", "In a crystal of molecules, the gap in r²SCAN+rVV10 was typically 35 to 45% narrower than by G₀W₀ in our tests."], "structure": {"cell": {"a": 9.208, "b": 9.585, "c": 10.153, "alpha": 63.21, "beta": 81.57, "gamma": 84.43}, "sites": [["C", "2i", 0.0222, 0.1184, 0.1858], ["C", "2i", 0.0665, 0.1257, 0.6189], ["C", "2i", 0.0636, 0.847, 0.4453], ["C", "2i", 0.0876, 0.99, 0.7479], ["C", "2i", 0.0933, 0.6186, 0.2066], ["C", "2i", 0.1137, 0.4914, 0.1741], ["C", "2i", 0.1534, 0.0908, 0.2493], ["C", "2i", 0.1729, 0.955, 0.3804], ["C", "2i", 0.1891, 0.7419, 0.1366], ["C", "2i", 0.2271, 0.4898, 0.0663], ["C", "2i", 0.2568, 0.3512, 0.0399], ["C", "2i", 0.2757, 0.4801, 0.755], ["C", "2i", 0.2736, 0.2004, 0.1801], ["C", "2i", 0.2898, 0.3511, 0.9057], ["C", "2i", 0.3041, 0.7389, 0.032], ["C", "2i", 0.3207, 0.4105, 0.65], ["C", "2i", 0.3216, 0.6153, 0.9948], ["C", "2i", 0.3253, 0.481, 0.4965], ["C", "2i", 0.3407, 0.2079, 0.8889], ["C", "2i", 0.3694, 0.2549, 0.7275], ["C", "2i", 0.386, 0.3938, 0.422], ["C", "2i", 0.4329, 0.1686, 0.6537], ["C", "2i", 0.442, 0.2409, 0.4993], ["H", "2i", 0.0041, 0.6206, 0.2885], ["H", "2i", 0.0057, 0.2239, 0.0849], ["H", "2i", 0.0399, 0.3949, 0.2292], ["H", "2i", 0.0807, 0.7425, 0.5464], ["H", "2i", 0.1522, 0.2101, 0.5667], ["H", "2i", 0.1891, 0.9682, 0.797], ["H", "2i", 0.1752, 0.8404, 0.1631], ["H", "2i", 0.2739, 0.9357, 0.4299], ["H", "2i", 0.2866, 0.6012, 0.4367], ["H", "2i", 0.3791, 0.8344, 0.9792], ["H", "2i", 0.3923, 0.4453, 0.3019], ["H", "2i", 0.411, 0.6143, 0.9129], ["H", "2i", 0.4743, 0.0496, 0.7142], ["H", "2i", 0.4908, 0.1788, 0.4363], ["O", "2i", 0.2342, 0.6154, 0.7207], ["O", "2i", 0.3542, 0.077, 0.9894], ["O", "2i", 0.3887, 0.1829, 0.2334]], "relaxed_in": "r²SCAN+rVV10", "starting_structure": "a measured one from the Crystallography Open Database"}, "values": {"filled_shells": {"C 2p": {"electrons_per_atom": 2.7, "centre_eV": -4.66, "lower_mark_eV": -9.4, "upper_mark_eV": -1.0}, "H 1s": {"electrons_per_atom": 0.7, "centre_eV": -5.52, "lower_mark_eV": -9.5, "upper_mark_eV": -2.9}, "O 2p": {"electrons_per_atom": 4.6, "centre_eV": -3.44, "lower_mark_eV": -6.6, "upper_mark_eV": -0.4}}, "shares_within_0.3_eV_of_the_valence_band_top_percent": {"O 2p": 59, "C 2p": 36, "H 1s": 1, "the rest": 4}, "shares_within_0.3_eV_of_the_conduction_band_bottom_percent": {"C 2p": 82, "O 2p": 14, "the rest": 4}, "shares_of_the_highest_filled_state_percent": {"O 2p": 56, "C 2p": 40, "the rest": 3}, "shares_of_the_lowest_empty_state_percent": {"C 2p": 82, "O 2p": 14, "the rest": 4}}, "ground_state": {"method": "r²SCAN+rVV10", "program": "our DFT code", "energy_above_hull_meV_per_atom": 235, "magnetic_order": "none"}, "notes_on_the_results": {"notes": ["The remaining notes are on the crystal's structure and ground state.", "Its volume ends 7% smaller than in the measured structure from which it began. The calculation leaves out thermal and zero-point expansion."]}, "run_times": {"this_property": ["Our DFT code, r²SCAN+rVV10 single point with density of states (80 atoms, 3×3×3 k-mesh, 252-point k-mesh for the density of states): 7.5 min on 16 vCPUs (Intel Xeon)."]}}